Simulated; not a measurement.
{"formula": "MgAg2ZnAl", "space_group": "P3m1", "property": "Bader charges", "method": {"name": "r²SCAN, with Bader's analysis of the density", "program": "our DFT code", "known_error": "In our tests on over 100 crystals, our DFT code's and VASP's mean charges of an element differed by 0.01 e in the median, and by about 0.3 e at most, in perchlorates, where our DFT code's match a calculation with all the electrons."}, "notes": ["Sites are numbered by element in the order of the structure's list, and are given only where an element's atoms differ by 0.05 e or more.", "A Bader charge is not an oxidation state: in a salt it's usually smaller, and in an alloy it also counts how the atoms share the space.", "Our own script averages the atoms' charges, and gives any maximum of the density on a bond between two like atoms of a non-metal or metalloid to those atoms.", "Electrons between the atoms, as in an electride, count as an atom's unless the density has a maximum there."], "values": {"mean_charges_e": {"Mg": 1.57, "Ag": -1.32, "Zn": 0.06, "Al": 1.02}, "charges_of_unlike_sites_e": {"Ag1": -1.26, "Ag2": -1.39}, "mean_basin_volumes_Å3": {"Mg": 6.4, "Ag": 26.0, "Zn": 17.9, "Al": 14.7}}, "structure": {"cell": {"a": 4.48, "c": 5.236}, "sites": [["Mg", "1a", 0, 0, 0], ["Ag", "1b", "1/3", "2/3", 0.1664], ["Ag", "1c", "2/3", "1/3", 0.8648], ["Zn", "1b", "1/3", "2/3", 0.6543], ["Al", "1c", "2/3", "1/3", 0.3773]], "relaxed_in": "r²SCAN", "starting_structure": "a calculated one from the Alexandria database"}, "ground_state": {"method": "r²SCAN", "program": "our DFT code", "energy_above_hull_meV_per_atom": 71, "magnetic_order": "none"}, "run_times": {"this_property": ["Our DFT code, r²SCAN single point with Bader charges (5 atoms, 1,152 k-points): 20 s on 4 vCPUs (AMD EPYC)."]}}